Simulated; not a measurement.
{"formula": "Cr2AlC", "space_group": "P6_3/mmc", "property": "dilute substitutional solute", "of": {"solute": "P"}, "method": {"name": "r²SCAN supercell, relaxed in a fixed cell and corrected for its strain", "program": "dft", "known_error": "In pure non-magnetic metals, plain r²SCAN missed 22 measured heats of solution by 0.13 eV on average and up to 0.5, 32 changes of volume by 0.6 Å³ and up to 3.8, with transition metals' the worst, and 18 bindings with a vacancy by 0.07 eV and up to 0.2, and all three heats at saturation were 0.3 to 0.7 eV too high; no compound was checked; no magnet was checked in this functional."}, "notes": ["One atom of P took the place of one of Al or C or Cr in an antiferromagnetic supercell of 96 atoms that repeats every 9.9 Å, and the atoms were relaxed in the fixed cell. Each of three unlike sites was calculated.", "No site between the atoms was calculated. Each relaxation kept its starting symmetry, so a lower form with less would have been missed. Zero-point motion and the entropy of vibrations are left out.", "The remaining notes are on the crystal's structure and ground state.", "r²SCAN can give a metal moments that are too large, or that the real one lacks, and can choose the wrong order."], "caution": "The crystal's structure or ground state is in some doubt; see the notes after the results.", "structure": {"cell": {"a": 2.852, "c": 12.795}, "sites": [["Cr", "4f", "1/3", "2/3", 0.5857], ["Al", "2c", "1/3", "2/3", 0.25], ["C", "2a", 0, 0, 0]], "relaxed_in": "r²SCAN", "starting_structure": "a calculated one from the Materials Project"}, "values": {"replaces": "Al", "heat_of_solution_from_its_element_eV": -0.02, "chemical_potential_of_the_replaced_atom_for_that_heat_from_its_element_eV": -0.51, "heat_of_solution_at_saturation_eV": 1.19, "change_of_volume_Å3_per_solute_atom": -3.6}, "ground_state": {"method": "r²SCAN", "program": "dft", "energy_above_hull_meV_per_atom": 0, "magnetic_order": "antiferromagnetic"}, "notes_on_the_results": {"notes": ["Its heat of solution on Al is −0.02 eV, counted from black P (space group Cmce; measured enthalpies usually start from red P or else from white P, which lies higher). That is for the growth of the host that favours the solute most, with a chemical potential, counted from the element at 0 K, of −0.51 eV for Al, in equilibrium with elemental Cr and solid Cr₃C₂ from the Materials Project. It would be 1.55 eV on C and 3.32 eV on Cr, in the growth that favours each. So those differences aren't site preferences. In a growth in which the host is poorest in Al, the P prefers the site of Al to that of C by 1.62 eV. In a growth in which the host is poorest in C, the P prefers the site of Al to that of C by 1.51 eV. In a growth in which the host is poorest in Cr, the P prefers the site of Al to that of C by 1.51 eV. At saturation the heat on Al is 1.19 eV, with chemical potentials, counted from the elements at 0 K, of −1.09 eV for P and −0.40 eV for Al, in equilibrium with elemental C and solid Cr₂P from the Materials Project. The higher that is, the less dissolves.", "Relaxing moves the nearest atoms: 6 Cr by 0.09 Å inwards on average; 6 Al by 0.05 Å outwards on average. By the cell's stress and the host's bulk modulus, each atom of P would shrink the crystal by 3.6 Å³, or 32% of a mean atom's volume. The P has next to no moment.", "The remaining notes are on the crystal's structure and ground state.", "In its magnetic order, a distortion strains the crystal by up to 0.2% and shifts atoms by up to 0.04 Å, which is averaged out in the structure that is given."]}, "run_times": {"this_property": ["Choice of a supercell: 2 s on 16 vCPUs (Intel Xeon).", "r²SCAN single point, 5 runs (spin-polarised): from 21 s (16 atoms, 864 k-points) to 6.7 min (96 atoms, 144 k-points) on 16 vCPUs (AMD EPYC), summing to 14 min.", "r²SCAN single point (96 atoms, 144 k-points, spin-polarised): 6.5 min on 32 vCPUs (AMD EPYC).", "r²SCAN relaxation in a fixed cell, 6 runs (96 atoms, 16 k-points, spin-polarised): from 2.2 min (6 steps) to 7.0 min (9 steps) on 16 vCPUs (AMD EPYC), summing to 21 min.", "Together these used 13 vCPU-hours.", "Its runs, timed or not, include those on the perfect crystal, but not any shared ones behind its elements' energies and its competing phases."]}}